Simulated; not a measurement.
{"formula": "Dy3CuSiS7", "space_group": "P6_3", "property": "elastic stiffness", "method": {"name": "r²SCAN, from the stresses under strains of about 1% with the atoms relaxed, at 0 K", "program": "our DFT code", "known_error": "In our tests of r²SCAN on semiconductors and insulators without moments, the bulk modulus was typically 6% from the measured one (167 crystals), and the shear modulus 4%, mostly too high (57)."}, "notes": ["The constants are the independent ones, in Voigt's notation, with x along a and y in the plane of a and b.", "The first three moduli are a polycrystal's, as Hill's means of Reuss's and Voigt's bounds, and they give the sound speeds and the Debye temperature. The hydrostatic bulk modulus is a single crystal's, in the limit of zero pressure. The minimum conductivity is Cahill's estimate of what vibrations alone would carry in the same solid fully disordered, at high temperature, and isn't the crystal's.", "An elastically stable crystal can still have unstable vibrations.", "With 4f held in the core, any softening from those electrons' order or their response to a strain is left out. In our tests on 19 such crystals of trivalent lanthanides, eight of them elements, the bulk modulus was typically 4% from the measured one.", "The remaining notes are on the crystal's structure and ground state.", "Dy is calculated as trivalent, with its 4f electrons held in the core, so their moment and levels are left out. Its PAW file is pslibrary's, regenerated with an added f projector that was set by agreement with VASP.", "r²SCAN puts Cu's and Ag's filled d levels too high, so such a compound's gap is typically 0.6 to 1.1 eV too narrow, and can close."], "structure": {"cell": {"a": 9.862, "c": 5.689}, "sites": [["Dy", "6c", 0.1291, 0.3574, 0], ["Cu", "2a", 0, 0, 0.4563], ["Si", "2b", "1/3", "2/3", 0.5892], ["S", "2b", "1/3", "2/3", 0.2201], ["S", "6c", 0.0943, 0.257, 0.4721], ["S", "6c", 0.1067, 0.5833, 0.7378]], "relaxed_in": "r²SCAN", "starting_structure": "a calculated one from the Materials Project"}, "values": {"bulk_modulus_GPa": 75.8, "shear_modulus_GPa": 39.1, "young_modulus_GPa": 100, "poisson_ratio": 0.28, "elastically_stable": true, "elastic_constants_GPa": {"C11": 139, "C12": 44.2, "C13": 56.8, "C33": 95.5, "C44": 41.5}, "density_g_per_cm3": 5.57, "hydrostatic_bulk_modulus_GPa": 75.0, "bulk_modulus_bounds_GPa": [75.0, 76.5], "shear_modulus_bounds_GPa": [37.8, 40.4], "universal_anisotropy_index": 0.36, "bulk_over_shear_modulus": 1.94, "young_moduli_along_x_y_z_GPa": [104, 104, 60.2], "linear_compressibilities_along_x_y_z_per_TPa": [3.51, 3.51, 6.29], "longitudinal_sound_speed_km_per_s": 4.79, "transverse_sound_speed_km_per_s": 2.65, "mean_sound_speed_km_per_s": 2.95, "debye_temperature_K": 324, "minimum_lattice_thermal_conductivity_W_per_m_K": 0.76}, "measured": ["Measured: density 5.591 g/cm³ (hexagonal, calculated from X-ray cell)."], "ground_state": {"method": "r²SCAN", "program": "our DFT code", "energy_above_hull_meV_per_atom": 0, "magnetic_order_without_4f_moments": "none"}, "run_times": {"this_property": ["Our DFT code, r²SCAN relaxation in a fixed cell for the elastic constants, 5 runs (24 atoms, 45 k-points): from 22 s (3 steps) to 80 s (5 steps) on 16 vCPUs (AMD EPYC), summing to 3.5 min."]}}